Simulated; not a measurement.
{"formula": "VO(PO4)", "space_group": "Pnma", "property": "dielectric response", "method": {"name": "r²SCAN perturbation theory, at 0 K", "program": "dft", "known_error": "In our tests against measurements, in r²SCAN, electronic permittivities under 5, in transition metals' compounds, were typically 10% off (4 crystals), and static ones under 20 were 4% off (85, mostly measured at room temperature)."}, "notes": ["The indices and the reflectance, at normal incidence, hold well below the gap and above the vibrations, and the polarisability is by Clausius and Mossotti's relation. A single permittivity is a mean over directions, and the single index and the reflectance follow from the mean electronic permittivity. The principal indices are listed lowest first, and the birefringence is their spread.", "Tensors have x along a and y in the plane of a and b, and a Born tensor is that of the atom at its site's listed position, with a row for each direction of the field. An element's sites are numbered in the structure's order.", "The listed frequencies are harmonic, at Γ and transverse, with each degenerate set given once. Stability away from Γ wasn't calculated.", "The remaining notes are on the crystal's structure and ground state.", "In our tests on thirteen oxides of pentavalent V, the gap in r²SCAN was from 13% narrower than the measured one to 30% wider, and more often wider."], "caution": "Some of these results are doubtful; see the notes after them.", "values": {"static_permittivity": 10.9, "electronic_permittivity": 4.12, "ionic_permittivity": 6.74, "refractive_index": 2.03, "principal_refractive_indices": [1.937, 1.996, 2.15], "birefringence": 0.213, "reflectance_below_the_gap": 0.115, "electronic_polarisability_Å3_per_formula_unit": 10.1, "static_permittivity_tensor": [[8.61, 0, 0], [0, 16.0, 0], [0, 0, 8.01]], "electronic_permittivity_tensor": [[3.75, 0, 0], [0, 4.62, 0], [0, 0, 3.99]], "born_charges_e": [{"site": "V", "mean": 5.02, "tensor": [[4.46, 0, 1.69], [0, 6.07, 0], [1.02, 0, 4.52]]}, {"site": "P", "mean": 5.09, "tensor": [[4.5, 0, -0.2], [0, 5.97, 0], [0.97, 0, 4.81]]}, {"site": "O1", "mean": -2.12, "tensor": [[-2.71, 0, -1.67], [0, -1.38, 0], [-1.06, 0, -2.26]]}, {"site": "O2", "mean": -2.2, "tensor": [[-1.8, 0, -1.5], [0, -1.26, 0], [-1.48, 0, -3.54]]}, {"site": "O3", "mean": -1.06, "tensor": [[-2.32, 0, 0.3], [0, -0.47, 0], [-0.06, 0, -0.4]]}, {"site": "O4", "mean": -2.36, "tensor": [[-1.06, 0.22, -0.26], [0.37, -4.46, 0.82], [-0.01, 1.11, -1.57]]}], "infrared_active_frequencies_cm-1": [135, 151, 171, 178, 219, 287, 294, 299, 310, 315, 328, 334, 353, 417, 427, 467, 483, 569, 601, 606, 639, 652, 921, 944, 999, 1009, 1049, 1052, 1061, 1153, 1167], "permittivity_that_each_adds": [0.03, 0.02, 0.01, 0.02, 0.19, 1.12, 0.01, 0.04, 0.05, 0.02, 0.0, 0.91, 1.57, 0.44, 0.39, 0.41, 0.0, 0.07, 0.0, 0.01, 0.02, 0.0, 0.4, 0.26, 0.54, 0.13, 0.01, 0.0, 0.01, 0.05, 0.01], "other_optical_frequencies_cm-1": [73, 82, 93, 102, 126, 137, 144, 147, 148, 174, 188, 214, 224, 231, 277, 288, 298, 312, 314, 324, 331, 346, 347, 372, 402, 407, 411, 426, 427, 434, 442, 468, 563, 583, 591, 596, 604, 644, 652, 916, 986, 997, 1001, 1002, 1005, 1013, 1014, 1070, 1072, 1136], "highest_polar_longitudinal_frequency_cm-1": 1199}, "structure": {"cell": {"a": 7.654, "b": 6.151, "c": 7.08}, "sites": [["V", "4c", 0.1735, 0.25, 0.232], ["P", "4c", 0.3803, 0.25, 0.618], ["O", "4c", 0.0485, 0.25, 0.9978], ["O", "4c", 0.2177, 0.25, 0.4875], ["O", "4c", 0.3658, 0.25, 0.1545], ["O", "8d", 0.1258, 0.5503, 0.246]], "relaxed_in": "r²SCAN", "starting_structure": "a measured one from the Crystallography Open Database"}, "ground_state": {"method": "r²SCAN", "program": "dft", "energy_above_hull_meV_per_atom": 0, "magnetic_order": "none"}, "notes_on_the_results": {"notes": ["The k-mesh may be coarse for the vibrations. It wasn't refined further, since a small error in their forces would change the static permittivity by under 4%.", "Of the 6.74 that the ions add to the mean permittivity, 1.57 comes from the vibration at 353 cm⁻¹ (kinetic energy 64% O and 33% V), 1.12 from that at 287 cm⁻¹ (93% O) and 0.91 from that at 334 cm⁻¹ (50% O and 49% V). The lowest vibration that adds 0.1 or more is at 219 cm⁻¹ (77% O and 18% P), and adds 0.19. The polar vibrations' mean frequency, weighted by what each adds and taken over inverse squares, is 372 cm⁻¹. That leaves out those under 219 cm⁻¹, which together add only 0.08.", "The lowest optical vibration's kinetic energy is 65% O and 29% V, and the highest one's 68% O and 32% P.", "The structure's symmetry forbids piezoelectricity."]}, "run_times": {"this_property": ["r²SCAN DFPT Γ-point phonons, permittivity and Born charges with their ground state (28 atoms, 48 k-points, further k-points of its own for the field's response): 53 s on 16 vCPUs (AMD EPYC)."]}}